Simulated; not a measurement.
{"material": "amorphous Ge₃₂Si₁₈Te₅₀", "family": "selector and phase-change alloys", "design": {"base": "Te", "second": "Si", "second_percent": 18, "third": "Ge", "third_percent": 32, "fourth": null, "fourth_percent": 0}, "nominal_atomic_percent": {"Ge": 32.0, "Si": 18.0, "Te": 50.0}, "method": "One cell of this glass, which learned potentials quenched from the melt and DFT then relaxed. One cell's values scatter about the glass's. The melts were cooled under a load, which was chosen to bring six trial glasses near their measured densities. So fast a quench leaves more disorder than a real glass has, and the composition may really crystallise or unmix. VASP then calculated the cells in r²SCAN+rVV10 at one k-point, without spin. A cell counts as relaxed if no force is over 0.15 eV/Å. A learned potential proposes how the ions follow a strain or a field, and directions in which it slides are pinned. That can leave one cell's modulus a fifth too high. The moduli are Voigt's averages, an upper bound. Neighbours are counted within 0.4 Å of the sum of their covalent radii but not across four-membered rings, and their means are over the atoms. The mean bond length averages each kind of bond's median. The formation energy is from the elements' crystals and molecules, whose runs had their own cutoff and k-meshes, with no correction. The electrons' responses are plain r²SCAN's. The spectrum is of independent electrons on a finer mesh, with the empty bands raised by HSE06's shift. Tauc's line is fitted where α is 100,000 to 400,000 per cm. The index is at 1550 nm, from that spectrum alone. The index leaves out the defects' absorption, below the Tauc gap or under 0.25 eV in r²SCAN. A nearly gapless cell's index can be a fifth from the others'.", "check_against_measurements": {"summary": "Against measurements on chalcogenide films and glasses, this method's mean error, and its root-mean-square error in a change, were: density 3% low and 4% (32 cases, and 1 with no value); Young's modulus 14% low and 20% (32 cases); index 7% high and 11% (18 cases); dielectric constant κ 4% high and 24% (8 cases, and 2 with no value); Tauc gap 22% low and 29% (27 cases). Over amorphous materials of all sorts, they were 1% high and 2% for 50 bond lengths, and 1% high and 13% for 53 coordination numbers. Between like materials the Tauc gap did no better than predicting no change. There were too few cases to judge dielectric constant κ. No formation energy or thermal conductivity was compared.", "properties": {"density": {"bar": "met", "least_change_taken_as_resolved": "10%"}, "Young's modulus": {"bar": "missed, with an error in a change of 20%, against a bar of 13% and 44% for predicting no change", "least_change_taken_as_resolved": "22%"}, "refractive index": {"bar": "missed, with an error in a change of 11%, against a bar of 3.5% and 22% for predicting no change", "least_change_taken_as_resolved": "13%"}, "mean bond length": {"bar": "missed, with an error in a change of 2.7% among films, against a bar of 2% and 22% for predicting no change", "least_change_taken_as_resolved": "4%"}, "mean coordination number": {"bar": "missed, with an error in a change of 13% (15% among films), against a bar of 10% and 69% for predicting no change", "least_change_taken_as_resolved": "17%"}}, "failed": {"Tauc gap, between like materials": "an error in a change of 29%, against a bar of 9% and 24% for predicting no change"}}, "atoms_in_the_cell": {"Ge": 32, "Si": 18, "Te": 50}, "density_g_per_cm3": 4.812, "youngs_modulus_gpa": 25.439, "mean_coordination": 2.96, "mean_bond_length_angstrom": 2.571, "formation_energy_ev_per_atom": 0.078, "static_dielectric_constant": 18.304, "refractive_index": 3.826, "tauc_gap_ev": 0.726, "bulk_modulus_gpa": 18.944, "shear_modulus_gpa": 9.967, "electronic_dielectric_constant": 11.996, "hse06_gap_between_levels_at_gamma_ev": 0.81, "failures": [], "structure_from_the_learned_potential": {"cubic_cell_side_angstrom": 14.599, "positions_angstrom": {"Ge": [[10.024, 10.404, 9.443], [9.364, 12.746, 10.1], [9.242, 4.861, 3.486], [14.029, 1.758, 13.411], [6.101, 9.119, 10.431], [7.693, 11.805, 13.761], [9.019, 1.069, 5.64], [14.419, 3.839, 1.356], [1.536, 9.929, 0.851], [4.829, 6.565, 7.731], [2.46, 4.734, 12.777], [11.07, 6.426, 2.729], [2.061, 6.89, 11.398], [0.377, 3.912, 9.807], [4.546, 0.097, 5.431], [10.676, 3.818, 8.107], [13.109, 5.014, 3.08], [2.701, 12.011, 11.454], [5.671, 4.774, 2.442], [2.008, 10.039, 12.94], [2.065, 3.104, 2.034], [13.535, 11.273, 10.763], [10.987, 14.339, 9.131], [8.686, 3.451, 6.714], [5.212, 12.118, 14.256], [14.296, 0.55, 3.791], [7.008, 14.217, 6.045], [10.079, 1.955, 9.592], [1.36, 0.303, 13.513], [8.458, 5.84, 14.423], [3.273, 5.148, 2.538], [3.475, 8.97, 1.994]], "Si": [[7.414, 2.272, 1.607], [7.734, 1.314, 9.69], [0.446, 11.999, 1.38], [8.47, 6.943, 8.408], [0.488, 12.103, 4.352], [12.078, 0.972, 12.315], [14.54, 6.193, 4.546], [1.222, 5.276, 8.0], [8.75, 13.533, 12.37], [13.889, 5.675, 6.731], [10.626, 6.108, 8.954], [2.282, 6.109, 4.464], [12.747, 3.632, 6.853], [10.208, 9.109, 11.454], [8.383, 13.215, 2.657], [13.915, 8.283, 3.716], [2.491, 12.984, 7.457], [3.113, 8.308, 4.324]], "Te": [[2.812, 3.198, 10.628], [4.033, 12.028, 5.781], [5.693, 10.137, 1.514], [10.766, 7.205, 0.288], [5.068, 8.539, 5.802], [14.284, 4.414, 13.339], [7.752, 5.895, 6.153], [0.982, 9.672, 5.167], [6.472, 2.755, 3.912], [11.485, 8.498, 4.299], [14.529, 2.147, 7.794], [4.068, 8.366, 12.307], [7.48, 6.668, 2.322], [7.681, 12.043, 4.75], [2.583, 0.072, 11.271], [11.597, 10.708, 12.715], [9.97, 0.512, 3.22], [6.997, 6.36, 10.342], [1.998, 13.44, 2.769], [12.624, 7.391, 8.047], [13.222, 14.274, 10.421], [13.031, 11.88, 2.899], [11.134, 14.348, 6.551], [7.22, 13.561, 8.697], [9.577, 3.534, 1.018], [12.147, 2.962, 4.462], [7.082, 0.889, 12.098], [6.543, 2.943, 8.234], [3.204, 1.504, 0.3], [0.049, 8.55, 11.994], [8.353, 9.403, 7.7], [7.894, 9.294, 12.598], [0.13, 13.446, 6.434], [3.595, 0.554, 7.953], [14.387, 12.794, 13.716], [2.302, 7.464, 8.798], [10.695, 14.182, 13.891], [1.851, 11.163, 9.117], [3.223, 4.698, 6.391], [10.94, 6.649, 11.456], [1.619, 2.272, 4.412], [6.673, 14.454, 1.213], [9.311, 11.351, 1.24], [5.827, 3.594, 0.108], [5.275, 11.752, 11.475], [10.82, 3.059, 11.786], [13.175, 1.539, 1.273], [12.304, 10.969, 8.391], [14.192, 8.225, 1.173], [3.466, 6.757, 0.563]]}}, "structure_relaxed_by_dft": {"cubic_cell_side_angstrom": 14.703, "positions_angstrom": {"Ge": [[10.087, 10.655, 9.695], [9.485, 13.017, 10.228], [9.287, 4.863, 3.613], [13.989, 1.781, 13.558], [6.198, 9.166, 10.423], [7.736, 11.918, 13.803], [9.309, 0.925, 5.87], [14.534, 3.808, 1.395], [1.505, 10.022, 0.813], [5.143, 6.821, 7.475], [2.391, 4.758, 12.837], [11.19, 6.32, 2.76], [1.921, 6.931, 11.425], [0.437, 3.948, 9.819], [4.743, 14.629, 5.621], [10.648, 4.026, 7.887], [13.254, 4.977, 3.158], [2.659, 12.071, 11.598], [5.669, 4.825, 2.501], [1.954, 10.052, 13.011], [2.106, 3.111, 2.055], [13.589, 11.351, 11.068], [11.093, 14.562, 9.138], [8.683, 3.594, 6.271], [5.253, 12.187, 14.375], [14.535, 0.52, 3.878], [7.226, 14.23, 6.12], [10.137, 2.126, 9.403], [1.29, 0.41, 13.653], [8.55, 5.677, 14.636], [3.258, 5.219, 2.497], [3.453, 9.01, 1.878]], "Si": [[7.343, 2.245, 1.684], [7.81, 1.405, 9.573], [0.445, 12.084, 1.433], [8.607, 7.154, 8.505], [0.533, 12.124, 4.45], [12.055, 0.992, 12.373], [14.676, 6.23, 4.574], [1.35, 5.343, 8.032], [8.759, 13.728, 12.435], [14.098, 5.674, 6.761], [10.776, 6.276, 8.917], [2.304, 6.203, 4.431], [12.864, 3.682, 6.913], [10.235, 9.255, 11.619], [8.376, 13.261, 2.669], [14.006, 8.319, 3.756], [2.516, 13.108, 7.609], [3.094, 8.405, 4.2]], "Te": [[2.851, 3.196, 10.73], [4.088, 11.98, 6.063], [5.717, 10.084, 1.379], [10.936, 6.955, 0.262], [5.255, 8.575, 5.313], [14.302, 4.425, 13.487], [7.726, 6.358, 6.264], [0.974, 9.697, 5.243], [6.345, 2.747, 3.954], [11.555, 8.463, 4.273], [14.599, 2.125, 7.852], [3.979, 8.424, 12.333], [7.559, 6.677, 2.365], [7.485, 12.036, 4.656], [2.576, 0.019, 11.461], [11.662, 10.738, 12.995], [10.023, 0.334, 3.36], [7.086, 6.428, 10.353], [2.091, 13.399, 2.861], [12.91, 7.443, 8.08], [13.29, 14.426, 10.545], [13.164, 11.939, 3.003], [11.183, 13.899, 6.659], [7.297, 13.653, 8.806], [9.601, 3.412, 1.229], [12.295, 2.917, 4.535], [7.2, 1.037, 12.047], [6.591, 2.976, 8.111], [3.227, 1.573, 0.249], [14.631, 8.607, 12.107], [8.296, 9.676, 8.051], [7.894, 9.37, 12.69], [0.191, 13.533, 6.489], [3.679, 0.561, 8.094], [14.431, 12.993, 13.934], [2.234, 7.552, 8.874], [10.682, 14.354, 13.996], [1.684, 11.355, 9.266], [3.358, 4.863, 6.349], [11.07, 6.847, 11.439], [1.768, 2.255, 4.453], [6.721, 14.544, 1.155], [9.331, 11.436, 1.186], [5.831, 3.647, 0.148], [5.236, 11.804, 11.596], [10.927, 3.093, 11.685], [13.293, 1.492, 1.391], [12.438, 10.94, 8.699], [14.27, 8.297, 1.209], [3.407, 6.758, 0.454]]}}, "run_times": ["melt and quench on a learned NEP in LAMMPS, and an anneal on PET-MAD-S 1.6, 6 runs (100 atoms): 1,030 to 1,417 s each on 4 vCPUs (AMD EPYC).", "r²SCAN+rVV10 relaxation in VASP, 6 runs (100 atoms): 478 to 1,550 s each on 16 vCPUs (AMD EPYC, Intel Xeon).", "r²SCAN response to a field in VASP, 4 runs (100 atoms): 1,696 to 3,803 s each on 16 vCPUs (AMD EPYC).", "r²SCAN+rVV10 force constants in VASP, 3 runs (100 atoms): 576 to 745 s each on 16 vCPUs (AMD EPYC).", "r²SCAN+rVV10 elastic constants in VASP, 6 runs (100 atoms): 666 to 1,957 s each on 16 vCPUs (AMD EPYC, Intel Xeon).", "HSE06 levels in VASP, 4 runs (100 atoms): 152 to 185 s each on 16 vCPUs (AMD EPYC).", "r²SCAN optical spectrum in VASP, 4 runs (100 atoms): 386 to 479 s each on 16 vCPUs (AMD EPYC).", "r²SCAN+rVV10 force constants in VASP, with no result: 339 s on 16 vCPUs (AMD EPYC)."]}